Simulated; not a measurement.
{"formula": "Sc3FeGa3Ge2", "space_group": "P-62m", "property": "altermagnetism and spin splitting", "method": {"name": "r²SCAN", "program": "dft", "known_error": "Its classing of a given order agreed with a second analysis for all 137 antiferromagnets in our tests, so it is as sure as the calculated order and structure."}, "notes": ["The remaining notes are on the crystal's structure and ground state.", "r²SCAN puts the magnetic metals Cr, Fe and Co too low in energy beside many of their compounds, so one that has been made can seem unstable, most of all where that element is among its competing phases.", "r²SCAN can give a metal moments that are too large, or that the real one lacks, and can choose the wrong order."], "structure": {"cell": {"a": 6.668, "c": 3.959}, "sites": [["Sc", "3f", 0.4039, 0, 0], ["Fe", "1a", 0, 0, 0], ["Ga", "3g", 0.7667, 0, 0.5], ["Ge", "2d", "1/3", "2/3", 0.5]], "relaxed_in": "r²SCAN", "starting_structure": "a calculated one from the Alexandria database"}, "values": {"is_altermagnet": false, "largest_spin_moment_within_a_sphere_μB": 1.63}, "ground_state": {"method": "r²SCAN", "program": "dft", "energy_above_hull_meV_per_atom": 18, "magnetic_order": "antiferromagnetic"}, "notes_on_the_results": {"notes": ["In the calculated order, spins are opposed in all of the Fe–Fe pairs at 3.96 Å. The real crystal's pattern can be another.", "It isn't an altermagnet, since a translation takes one spin's atoms to the other's, which makes the two spins' bands the same at every k-point. None of the orders that were searched is one."]}}